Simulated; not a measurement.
{"formula": "Cr8O21", "space_group": "P-1", "property": "electric field gradients and quadrupole couplings", "method": {"name": "r²SCAN+U (U = 1 eV on Cr)", "program": "dft", "known_error": "In our tests on 74 crystals, none a known magnet or with a U, 83 quadrupole couplings lay typically 10% from the measured ones, but small ones can be far off, and in four salts with nearly degenerate d orbitals Fe's Mössbauer splittings were mostly 1.6 to 3 times too large."}, "notes": ["The gradients are for atoms at rest. Vzz is the tensor's principal value of largest size. A coupling is the size of eQVzz/h, for the isotope's tabulated quadrupole moment Q (Stone, IAEA, INDC(NDS)-0833, 2021). A site's number counts its element's sites in the structure's order.", "The gradients are those of the magnetic state, whose order, uneven filling of the orbitals or slight distortion can give a site a gradient or an asymmetry that the structure's symmetry forbids. Where it makes a site's atoms differ, the largest is given. An NQR line leaves out the hyperfine field of that order, which would split it.", "The remaining notes are on the crystal's structure and ground state.", "In our tests on oxides, the gap in r²SCAN with a U missed measured ones by 0.5 eV on average, and was about as often too wide as too narrow.", "r²SCAN+U can choose the wrong magnetic order, or give one to a crystal that really has none."], "caution": "Some of these results are doubtful; see the notes after them.", "values": {"sites": {"Cr1": {"Vzz_1e21_V_per_m2": 1.87, "asymmetry": 0.96, "isotope": "53Cr", "quadrupole_coupling_size_MHz": 6.76, "highest_NQR_line_MHz": 3.87}, "Cr2": {"Vzz_1e21_V_per_m2": -2.74, "asymmetry": 0.83, "isotope": "53Cr", "quadrupole_coupling_size_MHz": 9.93, "highest_NQR_line_MHz": 5.51}, "Cr3": {"Vzz_1e21_V_per_m2": -4.04, "asymmetry": 0.37, "isotope": "53Cr", "quadrupole_coupling_size_MHz": 14.7, "highest_NQR_line_MHz": 7.5}, "Cr4": {"Vzz_1e21_V_per_m2": 0.87, "asymmetry": 0.24, "isotope": "53Cr", "quadrupole_coupling_size_MHz": 3.16, "highest_NQR_line_MHz": 1.6}, "O1": {"Vzz_1e21_V_per_m2": 7.4, "asymmetry": 0.82, "Vzz_axis": "towards a neighbouring Cr", "isotope": "17O", "quadrupole_coupling_size_MHz": 4.58, "highest_NQR_line_MHz": 1.25}, "O2": {"Vzz_1e21_V_per_m2": -5.71, "asymmetry": 0.84, "Vzz_axis": "at 84° to its shortest bond (to Cr)", "isotope": "17O", "quadrupole_coupling_size_MHz": 3.53, "highest_NQR_line_MHz": 0.959}, "O3": {"Vzz_1e21_V_per_m2": -6.11, "asymmetry": 0.72, "Vzz_axis": "at 87° to its shortest bond (to Cr)", "isotope": "17O", "quadrupole_coupling_size_MHz": 3.78, "highest_NQR_line_MHz": 1.05}, "O4": {"Vzz_1e21_V_per_m2": 6.28, "asymmetry": 0.56, "Vzz_axis": "at 17° to its shortest bond (to Cr)", "isotope": "17O", "quadrupole_coupling_size_MHz": 3.89, "highest_NQR_line_MHz": 1.1}, "O5": {"Vzz_1e21_V_per_m2": 2.65, "asymmetry": 0.89, "Vzz_axis": "at 48° to its shortest bond (to Cr)", "isotope": "17O", "quadrupole_coupling_size_MHz": 1.64, "highest_NQR_line_MHz": 0.442}, "O6": {"Vzz_1e21_V_per_m2": -1.96, "asymmetry": 0.9, "Vzz_axis": "at 77° to its shortest bond (to Cr)", "isotope": "17O", "quadrupole_coupling_size_MHz": 1.21, "highest_NQR_line_MHz": 0.326}, "O7": {"Vzz_1e21_V_per_m2": -6.04, "asymmetry": 0.68, "Vzz_axis": "at 88° to its shortest bond (to Cr)", "isotope": "17O", "quadrupole_coupling_size_MHz": 3.74, "highest_NQR_line_MHz": 1.04}, "O8": {"Vzz_1e21_V_per_m2": -5.58, "asymmetry": 0.21, "Vzz_axis": "at 73° to its shortest bond (to Cr)", "isotope": "17O", "quadrupole_coupling_size_MHz": 3.46, "highest_NQR_line_MHz": 1.03}, "O9": {"Vzz_1e21_V_per_m2": -5.13, "asymmetry": 0.65, "Vzz_axis": "at 84° to its shortest bond (to Cr)", "isotope": "17O", "quadrupole_coupling_size_MHz": 3.17, "highest_NQR_line_MHz": 0.89}, "O10": {"Vzz_1e21_V_per_m2": -6.08, "asymmetry": 0.8, "Vzz_axis": "at 82° to its shortest bond (to Cr)", "isotope": "17O", "quadrupole_coupling_size_MHz": 3.76, "highest_NQR_line_MHz": 1.03}, "O11": {"Vzz_1e21_V_per_m2": -5.74, "asymmetry": 0.44, "Vzz_axis": "at 72° to its shortest bond (to Cr)", "isotope": "17O", "quadrupole_coupling_size_MHz": 3.55, "highest_NQR_line_MHz": 1.03}}}, "structure": {"cell": {"a": 5.343, "b": 6.605, "c": 12.252, "alpha": 74.7, "beta": 89.04, "gamma": 77.05}, "sites": [["Cr", "2i", 0.1344, 0.3856, 0.2449], ["Cr", "2i", 0.2059, 0.166, 0.6012], ["Cr", "2i", 0.2362, 0.763, 0.0246], ["Cr", "2i", 0.3658, 0.6379, 0.5758], ["O", "1a", 0, 0, 0], ["O", "2i", 0.062, 0.7263, 0.4763], ["O", "2i", 0.1528, 0.5826, 0.703], ["O", "2i", 0.1156, 0.5503, 0.1061], ["O", "2i", 0.1485, 0.1429, 0.7288], ["O", "2i", 0.2373, 0.1447, 0.2455], ["O", "2i", 0.3353, 0.931, 0.5791], ["O", "2i", 0.3173, 0.7122, 0.9094], ["O", "2i", 0.3293, 0.4529, 0.3238], ["O", "2i", 0.4145, 0.3395, 0.5582], ["O", "2i", 0.4774, 0.7851, 0.087]], "relaxed_in": "r²SCAN+U (U = 1 eV on Cr)", "starting_structure": "a calculated one from the Materials Project"}, "ground_state": {"method": "r²SCAN+U", "program": "dft", "energy_above_hull_meV_per_atom": 38, "magnetic_order": "antiferromagnetic"}, "notes_on_the_results": {"notes": ["By Löwdin's projections, O1's p orbital along the axis of Vzz holds 1.49 electrons, and the two across it 1.67 each on average; O3's p orbital along the axis of Vzz holds 1.68 electrons, and the two across it 1.53 each on average; O4's p orbital along the axis of Vzz holds 1.50 electrons, and the two across it 1.65 each on average. These counts move charge from anions to cations, so they compare only between sites with like neighbours, and to about 0.03 electron. In our tests an imbalance of under 0.2 electron followed the gradient poorly.", "Where the asymmetry is near 1, Vzz's sign and axis say little."]}, "run_times": {"this_property": ["r²SCAN+U single point with electric field gradients (58 atoms, 72 k-points, spin-polarised): 1.9 min on 16 vCPUs (AMD EPYC).", "r²SCAN+U single point (58 atoms, 72 k-points, spin-polarised): 3.4 min on 16 vCPUs (AMD EPYC).", "Together these used 84 vCPU-minutes."]}}